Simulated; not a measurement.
{"formula": "Cs4Pr3DyS8", "space_group": "R-3m", "property": "refractive index and optical absorption", "method": {"name": "r²SCAN+rVV10 by independent particles, moved to HSE06's gap, without excitons, local fields, phonons or spin–orbit coupling", "program": "our DFT code", "known_error": "We have no test with 4f electrons held in the core, and in our tests on 54 other crystals with direct gaps over 1.2 eV, it missed the refractive index measured below the gap by 3% on average."}, "notes": ["The 4f electrons of Pr and Dy are held in the core, so every transition from or to them is missing, and the real crystal can absorb light below these onsets.", "The onsets share the error of HSE06's gap. In our tests on six semiconductors with 4f electrons in the core, HSE06's gap was narrower than the measured one, mostly an edge of absorption, by 0.35 eV on average and by up to 0.6.", "The remaining notes are on the crystal's structure and ground state.", "Pr and Dy are calculated as trivalent, with their 4f electrons held in the core, so those moments and levels are left out. Their PAW files are pslibrary's, regenerated with an added f projector that was set by agreement with VASP.", "The gap in r²SCAN+rVV10 is usually too narrow, but the 4f levels that are left out, above all Pr's and Tb's, can really lie inside a wide gap, and make the real one narrower still."], "structure": {"cell": {"a": 8.391, "c": 24.164}, "sites": [["Cs", "3a", 0, 0, 0], ["Cs", "9e", 0.5, 0, 0], ["Pr", "9d", 0.5, 0, 0.5], ["Dy", "3b", 0, 0, 0.5], ["S", "6c", 0, 0, 0.2304], ["S", "18h", 0.1617, 0.8383, 0.5624]], "relaxed_in": "r²SCAN+rVV10", "starting_structure": "a calculated one from the Alexandria database"}, "values": {"refractive_index_at_long_wavelengths": 2.18, "electronic_permittivity": 4.76, "refractive_index_at_589_nm": 2.29, "refractive_index_at_589_nm_by_polarisation": {"across c": 2.33, "along c": 2.23}, "birefringence_at_long_wavelengths": 0.077, "birefringence_at_589_nm": 0.098, "abbe_number": 13, "onset_of_direct_absorption_at_1_per_μm_eV": 3.33, "onset_above_band_gap_eV": 0.36, "onset_of_direct_absorption_at_10_per_μm_eV": 3.54, "direct_absorption_at_589_nm_per_μm": 0, "efficiency_of_an_ideal_solar_cell_0.5_μm_thick_by_direct_absorption_percent": 2.0}, "ground_state": {"method": "r²SCAN+rVV10", "program": "our DFT code", "energy_above_hull_meV_per_atom": 8, "magnetic_order_without_4f_moments": "none"}, "notes_on_the_results": {"notes": ["Every transition is moved up by 0.59 eV, which makes the least direct gap 2.97 eV, as in HSE06. That is also its band gap. The calculated cell is nearly 4 copies of a smaller one, whose bands it folds together, so the least direct gap here may be an indirect gap of that smaller cell.", "The transition across r²SCAN+rVV10's least direct gap, at Γ in this cell's folded zone, is forbidden or nearly so: its Kane energy 2|p|²/m is under 0.01 eV. The first transition at that point whose mean Kane energy is 1 eV or more lies 0.36 eV higher.", "Direct absorption that is under 1 per μm, but can still matter in a thick piece, begins at the least direct gap of 2.97 eV.", "The polarisations' onsets lie close together: their spread, from where one reaches 1 per μm to where all do, is 0.01 eV.", "Up to 10 eV, the mean ε₂, smoothed by 0.1 eV, has peaks of 5.1 at 4.4 eV and 8.8 at 7.5 eV.", "Sunlight (AM1.5G) offers 2.0 mA/cm² above the band gap of 2.97 eV, of which a film 500 nm thick on a mirror, with no reflection at its front, absorbs 0.8. With only the radiative loss of a perfect absorber with that gap, a film's efficiency would be 2.0%."]}, "run_times": {"this_property": ["Our DFT code, HSE06 single point with band energies (16 atoms, 25 k-points, bands at 3 k-points): 3.1 min on 16 vCPUs (Intel Xeon).", "Our DFT code, r²SCAN+rVV10 single point with independent-particle optics (16 atoms, 50 k-points, 170 bands, k·p interpolation between the k-points): 86 s on 4 vCPUs (Intel Xeon).", "Our DFT code, r²SCAN+rVV10 single point with independent-particle optics (16 atoms, 50 k-points, 1 k-point for the optics, 51 empty bands): 72 s on 4 vCPUs (Intel Xeon).", "Together these used 61 vCPU-minutes."]}}